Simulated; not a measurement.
{"material": "amorphous B₀.₆Ga₀.₄O₁.₅ on monolayer MoS₂", "family": "amorphous insulators on monolayer channels", "design": {"channel": "MoS2", "host": "B", "guest": "Ga", "share": 0.4, "nitrogen": 0}, "what": "one periodic stack of amorphous B₀.₆Ga₀.₄O₁.₅ and monolayer MoS₂, with two interfaces", "formula": "Ga23Mo12B35H8O91S24", "method": "A stack is periodic, with one perfect trigonal prismatic sheet of 12 formula units between the two faces of a film of the insulator. The film was melted and quenched alone by the learned potential PET-MAD, with every mass set to 25 u, and four hydrogens on each face, which extra anions balance (two H₂O in an oxide). Restraints kept it within 21 Å, the anions apart, and each hydrogen on an anion near its face. That potential, with D3's dispersion, laid the sheet on the film and set the stack's height. Then r²SCAN+rVV10 relaxed its atoms for up to about eight steps at Γ, and r²SCAN at one other k-point lined up the sheet and the film's middle by the potentials at their atoms. The insulator's edges are medians over 6 cells of the glass alone, which PET-MAD quenched and r²SCAN relaxed. They are from PBE0 with 1/ε∞ of exact exchange, in one snapshot of PET-MAD's zero-point and 300 K vibrations. The sheet is cut from the 2H crystal, as r²SCAN+rVV10 relaxes that. Its edges are the free sheet's in HSE06, each moved as spin–orbit coupling moves r²SCAN's. The code is our DFT code, but for the crystal, the spin–orbit shifts and the glass's ε∞, which are VASP's.", "check_against_measurements": {"summary": "This method failed its check, against 20 barriers for holes by photoemission on MoS₂ and WS₂ of one or more layers. A change of insulator was 1.31 eV off (root mean square), where 0.5 was allowed and predicting no change gives 1.28. The values were 1.0 eV off, and the worst, one each of TiO₂ and ZnO, 2.5 eV. Three changes of channel on silica were 0.95 eV off, against 0.57. Six conduction edges by internal photoemission were from 0.4 eV too low to 1.4 eV too high. These figures are from before hydrogen was tethered to the anions in the melt. The channel's gap, which the barrier for electrons subtracts, is unchecked, as are the density, the permittivity and the bonds.", "properties": {}}, "caveats": ["The barriers rest on the dipoles of the film's faces, which the potential and the assumed amount of hydrogen set, and the standard errors leave that out. The potential feels no long-range field, and nothing keeps a film unpolarised. So a stack's barriers are for the film's middle, between faces whose own can differ by 2 eV. An insulator that is grown on a sheet may meet it quite differently, and its screening of the sheet's gap isn't included.", "A stack has a gap if r²SCAN gives it over 0.3 eV at its one k-point. The others are averaged in, and the mean is unsound if they are the majority.", "By our own rule, a cell is partly crystallised if its cations' strongest Bragg peak is over half a perfect crystal's. Glassy ones have 0.15 to 0.4 of it, and some lie between.", "The hybrid's gaps of these glasses can miss those of real films by about 2 eV either way. Silica's is 9.9 eV against a measured 8.9 (Afanas'ev and Stesmans, 2000).", "The quick quench leaves defects in some films, such as molecules of water, or silicon with under four anions."], "this_stack": {"electron_barrier_ev": 1.993, "hole_barrier_ev": 3.272, "r2scan_gap_at_one_k_point_ev": 2.141}, "mean_of_all_stacks": {"electron_barrier_ev": 1.578, "hole_barrier_ev": 3.681, "percent_with_a_gap": 100.0}, "partly_crystallised": false, "strongest_bragg_peak_of_the_cations": 0.218, "closest_pair_across_without_hydrogen": {"atoms": "S–O", "angstrom": 3.05}, "hydrogens_on_no_anion": 0, "oxygens_with_two_or_more_hydrogens": 0, "quench_ps": 15.3, "structure_from_learned_potential": {"lattice_angstrom": [[11.0, 0.0, 0.0], [-5.5, 9.526, 0.0], [0.0, 0.0, 26.938]], "sites_fractional": [["Mo", 0.1508, 0.6516, 0.0561], ["S", 0.8172, 0.3187, 0.9978], ["S", 0.8173, 0.3168, 0.1128], ["Mo", 0.318, 0.9851, 0.0562], ["S", 0.9836, 0.6523, 0.9987], ["S", 0.9839, 0.6509, 0.114], ["Mo", 0.151, 0.1521, 0.0563], ["S", 0.815, 0.8168, 0.0001], ["S", 0.8162, 0.8184, 0.1147], ["Mo", 0.3164, 0.485, 0.056], ["S", 0.9836, 0.1509, 0.9984], ["S", 0.9839, 0.1532, 0.1137], ["Mo", 0.4829, 0.818, 0.0559], ["S", 0.1508, 0.4858, 0.9981], ["S", 0.1498, 0.485, 0.1136], ["Mo", 0.4832, 0.318, 0.0561], ["S", 0.1506, 0.9846, 0.999], ["S", 0.1516, 0.9858, 0.1141], ["Mo", 0.6483, 0.6505, 0.0569], ["S", 0.317, 0.3185, 0.9984], ["S", 0.3174, 0.3192, 0.1139], ["Mo", 0.816, 0.9849, 0.0566], ["S", 0.4833, 0.6514, 0.9984], ["S", 0.4817, 0.6518, 0.1141], ["Mo", 0.65, 0.1514, 0.0554], ["S", 0.3169, 0.8183, 0.9984], ["S", 0.3171, 0.8183, 0.1138], ["Mo", 0.8164, 0.4841, 0.0561], ["S", 0.4832, 0.1518, 0.9982], ["S", 0.4847, 0.1523, 0.1137], ["Mo", 0.9836, 0.8182, 0.0568], ["S", 0.6497, 0.4852, 0.9986], ["S", 0.6493, 0.4839, 0.1141], ["Mo", 0.984, 0.3189, 0.0555], ["S", 0.6502, 0.9843, 0.9982], ["S", 0.6486, 0.9855, 0.1136], ["O", 0.5422, 0.1619, 0.6217], ["Ga", 0.94, 0.3041, 0.5839], ["O", 0.0525, 0.2338, 0.35], ["B", 0.2399, 0.6137, 0.3411], ["O", 0.4291, 0.094, 0.2919], ["O", 0.6305, 0.5307, 0.65], ["O", 0.3201, 0.6949, 0.5978], ["O", 0.0714, 0.0469, 0.4637], ["O", 0.3698, 0.7262, 0.3272], ["O", 0.0802, 0.1765, 0.7296], ["B", 0.5907, 0.3103, 0.7627], ["B", 0.6483, 0.262, 0.5904], ["O", 0.8138, 0.6665, 0.5959], ["Ga", 0.8799, 0.7488, 0.7384], ["B", 0.0137, 0.3855, 0.4935], ["O", 0.485, 0.5858, 0.2626], ["Ga", 0.7888, 0.6932, 0.5308], ["Ga", 0.2459, 0.1673, 0.4268], ["B", 0.9645, 0.0756, 0.6388], ["O", 0.7457, 0.0072, 0.233], ["O", 0.205, 0.8093, 0.2698], ["B", 0.2483, 0.8082, 0.8078], ["O", 0.5954, 0.7339, 0.6376], ["O", 0.7926, 0.0584, 0.5125], ["Ga", 0.5261, 0.7414, 0.2948], ["O", 0.8761, 0.0327, 0.6843], ["B", 0.0556, 0.116, 0.343], ["O", 0.5524, 0.7133, 0.8292], ["B", 0.636, 0.0204, 0.249], ["O", 0.3604, 0.9733, 0.6961], ["B", 0.1514, 0.2856, 0.7629], ["O", 0.814, 0.8576, 0.5105], ["O", 0.4682, 0.0462, 0.86], ["Ga", 0.4706, 0.7374, 0.7766], ["O", 0.0603, 0.2902, 0.5242], ["O", 0.3785, 0.8385, 0.7882], ["B", 0.8291, 0.8513, 0.8792], ["B", 0.1918, 0.896, 0.5729], ["O", 0.7238, 0.4198, 0.5953], ["O", 0.5692, 0.4076, 0.7856], ["Ga", 0.1886, 0.8367, 0.712], ["O", 0.2679, 0.0357, 0.5685], ["Ga", 0.4051, 0.171, 0.5345], ["O", 0.1149, 0.8448, 0.617], ["O", 0.5329, 0.5004, 0.8606], ["O", 0.6228, 0.5149, 0.5205], ["O", 0.1697, 0.4731, 0.866], ["B", 0.9398, 0.0904, 0.7305], ["B", 0.0471, 0.8968, 0.6438], ["B", 0.8679, 0.6632, 0.2698], ["O", 0.7295, 0.7415, 0.7015], ["O", 0.2878, 0.3852, 0.7531], ["O", 0.601, 0.245, 0.5376], ["B", 0.7315, 0.9174, 0.5207], ["Ga", 0.9544, 0.1362, 0.4782], ["O", 0.9676, 0.6266, 0.2675], ["O", 0.4702, 0.2628, 0.8558], ["O", 0.3691, 0.1339, 0.4661], ["O", 0.7314, 0.5619, 0.2597], ["O", 0.3829, 0.328, 0.5346], ["O", 0.423, 0.5504, 0.523], ["Ga", 0.1996, 0.5739, 0.6482], ["O", 0.0043, 0.9827, 0.6235], ["B", 0.6331, 0.1115, 0.6384], ["O", 0.8893, 0.8563, 0.7899], ["Ga", 0.7521, 0.4226, 0.5124], ["B", 0.5222, 0.3939, 0.8338], ["O", 0.0879, 0.298, 0.8041], ["O", 0.2797, 0.2566, 0.2745], ["O", 0.9313, 0.8218, 0.4172], ["O", 0.7351, 0.3114, 0.3641], ["B", 0.7007, 0.1746, 0.3701], ["O", 0.5976, 0.0988, 0.4084], ["O", 0.6917, 0.3681, 0.4437], ["O", 0.098, 0.5174, 0.7885], ["O", 0.6703, 0.1398, 0.6927], ["O", 0.9895, 0.1895, 0.6159], ["O", 0.3161, 0.9293, 0.3699], ["O", 0.8832, 0.6161, 0.4971], ["Ga", 0.1217, 0.3631, 0.3985], ["O", 0.5921, 0.8999, 0.7397], ["B", 0.287, 0.8586, 0.4146], ["O", 0.8839, 0.0106, 0.419], ["O", 0.7532, 0.218, 0.604], ["Ga", 0.4962, 0.999, 0.7374], ["B", 0.8516, 0.8694, 0.3058], ["O", 0.9517, 0.8851, 0.9034], ["B", 0.7003, 0.4291, 0.2439], ["O", 0.1827, 0.8013, 0.5385], ["Ga", 0.362, 0.8958, 0.3078], ["O", 0.5762, 0.3185, 0.2605], ["B", 0.7794, 0.4143, 0.4013], ["B", 0.1045, 0.6831, 0.2851], ["B", 0.3125, 0.4844, 0.717], ["O", 0.8965, 0.3726, 0.5207], ["O", 0.8785, 0.5927, 0.7518], ["O", 0.065, 0.4939, 0.598], ["O", 0.8204, 0.9545, 0.8525], ["O", 0.0347, 0.8635, 0.6942], ["B", 0.9598, 0.9454, 0.4341], ["O", 0.6023, 0.9664, 0.6335], ["B", 0.6012, 0.6458, 0.8561], ["O", 0.9002, 0.7973, 0.2812], ["O", 0.7485, 0.1102, 0.342], ["B", 0.4881, 0.16, 0.8353], ["O", 0.1615, 0.7628, 0.4313], ["O", 0.9771, 0.3118, 0.4452], ["Ga", 0.9769, 0.6903, 0.4367], ["O", 0.2183, 0.7638, 0.8565], ["O", 0.1218, 0.5953, 0.3173], ["B", 0.6503, 0.6606, 0.662], ["O", 0.669, 0.3389, 0.7224], ["O", 0.7837, 0.4071, 0.2129], ["O", 0.5967, 0.8398, 0.5355], ["Ga", 0.7518, 0.9615, 0.3704], ["B", 0.7494, 0.2812, 0.7073], ["O", 0.4102, 0.6212, 0.7242], ["Ga", 0.337, 0.1852, 0.322], ["O", 0.1613, 0.092, 0.3611], ["O", 0.2399, 0.5343, 0.3781], ["O", 0.7216, 0.7161, 0.8844], ["Ga", 0.5206, 0.2137, 0.4252], ["Ga", 0.5089, 0.8039, 0.5926], ["B", 0.8547, 0.9526, 0.8038], ["B", 0.4832, 0.4682, 0.5274], ["O", 0.7125, 0.8186, 0.3226], ["B", 0.5442, 0.1815, 0.2631], ["O", 0.9367, 0.0052, 0.3205], ["Ga", 0.9921, 0.5254, 0.7383], ["B", 0.7227, 0.5359, 0.6138], ["O", 0.8887, 0.5396, 0.3948], ["O", 0.5351, 0.1722, 0.7851], ["O", 0.858, 0.0513, 0.7713], ["O", 0.1469, 0.5193, 0.4948], ["Ga", 0.2514, 0.4093, 0.5047], ["O", 0.4208, 0.2569, 0.3818], ["B", 0.5284, 0.9466, 0.4205], ["O", 0.1346, 0.6516, 0.6942], ["O", 0.1604, 0.8304, 0.7797], ["O", 0.5288, 0.9073, 0.273], ["O", 0.6264, 0.1378, 0.2408], ["O", 0.5889, 0.8757, 0.4055], ["O", 0.236, 0.3276, 0.4421], ["Ga", 0.1682, 0.6349, 0.5496], ["O", 0.8887, 0.351, 0.7076], ["Ga", 0.6778, 0.8934, 0.6832], ["B", 0.117, 0.4315, 0.8194], ["O", 0.2335, 0.4453, 0.6751], ["O", 0.4046, 0.8919, 0.4444], ["H", 0.8749, 0.4893, 0.209], ["H", 0.8205, 0.0921, 0.2187], ["H", 0.3402, 0.3566, 0.2698], ["H", 0.5683, 0.5768, 0.26], ["H", 0.0204, 0.982, 0.8976], ["H", 0.1236, 0.742, 0.8635], ["H", 0.4313, 0.0371, 0.8931], ["H", 0.1915, 0.569, 0.8714]]}, "structure_after_r2scan": {"lattice_angstrom": [[11.0, 0.0, 0.0], [-5.5, 9.526, 0.0], [0.0, 0.0, 26.938]], "sites_fractional": [["Mo", 0.0738, 0.6127, 0.0671], ["S", 0.7404, 0.2794, 0.0084], ["S", 0.7399, 0.2782, 0.1241], ["Mo", 0.2409, 0.9457, 0.0675], ["S", 0.9074, 0.6135, 0.009], ["S", 0.907, 0.6124, 0.125], ["Mo", 0.0749, 0.1128, 0.0674], ["S", 0.7396, 0.7782, 0.0097], ["S", 0.7406, 0.7794, 0.1257], ["Mo", 0.2405, 0.4458, 0.0672], ["S", 0.9076, 0.1119, 0.0092], ["S", 0.908, 0.1141, 0.1246], ["Mo", 0.407, 0.7786, 0.0671], ["S", 0.0745, 0.4466, 0.0089], ["S", 0.0731, 0.4456, 0.125], ["Mo", 0.4075, 0.2792, 0.0673], ["S", 0.075, 0.9462, 0.0098], ["S", 0.0743, 0.9459, 0.1255], ["Mo", 0.5737, 0.6123, 0.0677], ["S", 0.241, 0.2793, 0.0093], ["S", 0.2412, 0.2797, 0.1253], ["Mo", 0.7404, 0.9454, 0.0673], ["S", 0.4075, 0.6121, 0.0092], ["S", 0.4066, 0.6124, 0.1254], ["Mo", 0.5739, 0.1122, 0.0666], ["S", 0.2407, 0.7793, 0.0092], ["S", 0.2406, 0.7787, 0.1252], ["Mo", 0.7406, 0.4458, 0.0668], ["S", 0.4066, 0.1123, 0.0091], ["S", 0.4083, 0.1126, 0.1252], ["Mo", 0.9072, 0.7796, 0.0673], ["S", 0.5735, 0.4462, 0.0093], ["S", 0.5746, 0.4454, 0.1254], ["Mo", 0.9071, 0.2797, 0.0665], ["S", 0.5739, 0.9448, 0.009], ["S", 0.5733, 0.9457, 0.1249], ["O", 0.5585, 0.1683, 0.6189], ["Ga", 0.9573, 0.3138, 0.5817], ["O", 0.0766, 0.2447, 0.3467], ["B", 0.2566, 0.6271, 0.3362], ["O", 0.4636, 0.1118, 0.2915], ["O", 0.6464, 0.5369, 0.648], ["O", 0.3389, 0.7031, 0.594], ["O", 0.0974, 0.0608, 0.4602], ["O", 0.3911, 0.7319, 0.3221], ["O", 0.0905, 0.1866, 0.7294], ["B", 0.6026, 0.312, 0.7608], ["B", 0.6652, 0.2688, 0.5878], ["O", 0.829, 0.6749, 0.5943], ["Ga", 0.898, 0.7605, 0.7365], ["B", 0.0322, 0.3927, 0.491], ["O", 0.5176, 0.5974, 0.2588], ["Ga", 0.8105, 0.7034, 0.5289], ["Ga", 0.2716, 0.183, 0.4236], ["B", 0.9745, 0.0832, 0.6375], ["O", 0.7712, 0.0144, 0.2309], ["O", 0.2438, 0.841, 0.2664], ["B", 0.2536, 0.8196, 0.8032], ["O", 0.6067, 0.7368, 0.6359], ["O", 0.8109, 0.0669, 0.5067], ["Ga", 0.5506, 0.7495, 0.2919], ["O", 0.8882, 0.04, 0.6834], ["B", 0.0816, 0.1282, 0.3388], ["O", 0.5203, 0.6984, 0.8304], ["B", 0.6625, 0.0298, 0.2464], ["O", 0.3774, 0.9821, 0.692], ["B", 0.16, 0.298, 0.7619], ["O", 0.8385, 0.8692, 0.5089], ["O", 0.5006, 0.0514, 0.8581], ["Ga", 0.4703, 0.7421, 0.7741], ["O", 0.0808, 0.2988, 0.5214], ["O", 0.3844, 0.8489, 0.7843], ["B", 0.8009, 0.8392, 0.8793], ["B", 0.2076, 0.9075, 0.5695], ["O", 0.7416, 0.428, 0.5928], ["O", 0.5742, 0.4045, 0.7835], ["Ga", 0.2041, 0.8474, 0.7068], ["O", 0.2814, 0.0477, 0.5645], ["Ga", 0.4235, 0.1814, 0.5316], ["O", 0.1278, 0.8563, 0.613], ["O", 0.5118, 0.4854, 0.8556], ["O", 0.6448, 0.5263, 0.5175], ["O", 0.1667, 0.4868, 0.8646], ["B", 0.9506, 0.0974, 0.73], ["B", 0.0576, 0.9057, 0.6402], ["B", 0.896, 0.6856, 0.2588], ["O", 0.7439, 0.7489, 0.6994], ["O", 0.2968, 0.3972, 0.7522], ["O", 0.619, 0.2536, 0.5349], ["B", 0.7536, 0.9274, 0.5176], ["Ga", 0.9765, 0.1455, 0.4748], ["O", 0.0069, 0.6652, 0.2572], ["O", 0.4789, 0.2564, 0.8535], ["O", 0.3909, 0.1449, 0.4632], ["O", 0.7639, 0.5728, 0.2507], ["O", 0.4032, 0.3396, 0.5301], ["O", 0.4449, 0.5625, 0.5183], ["Ga", 0.2187, 0.5846, 0.6448], ["O", 0.0096, 0.9879, 0.6202], ["B", 0.6501, 0.1183, 0.6359], ["O", 0.8965, 0.8582, 0.7895], ["Ga", 0.7723, 0.4323, 0.5107], ["B", 0.5193, 0.3848, 0.8309], ["O", 0.0951, 0.3132, 0.8022], ["O", 0.3121, 0.2767, 0.2733], ["O", 0.9581, 0.8314, 0.4158], ["O", 0.7628, 0.3219, 0.3634], ["B", 0.7278, 0.185, 0.3697], ["O", 0.626, 0.1109, 0.4087], ["O", 0.7141, 0.3804, 0.4419], ["O", 0.1226, 0.5378, 0.7831], ["O", 0.6862, 0.1476, 0.6902], ["O", 0.0028, 0.1994, 0.6155], ["O", 0.3502, 0.9416, 0.3692], ["O", 0.9074, 0.6269, 0.4965], ["Ga", 0.1397, 0.3736, 0.3952], ["O", 0.6022, 0.9043, 0.7384], ["B", 0.3161, 0.8716, 0.4146], ["O", 0.91, 0.0199, 0.4149], ["O", 0.7698, 0.2249, 0.6012], ["Ga", 0.5106, 0.0078, 0.7348], ["B", 0.8757, 0.8869, 0.2987], ["O", 0.9119, 0.8764, 0.9106], ["B", 0.7411, 0.4374, 0.2432], ["O", 0.2031, 0.8128, 0.5359], ["Ga", 0.3961, 0.9124, 0.3066], ["O", 0.6084, 0.3309, 0.2551], ["B", 0.8055, 0.4246, 0.4006], ["B", 0.138, 0.715, 0.279], ["B", 0.3224, 0.4928, 0.7146], ["O", 0.9143, 0.3789, 0.5181], ["O", 0.8931, 0.6014, 0.7466], ["O", 0.0827, 0.5037, 0.5949], ["O", 0.7999, 0.9404, 0.8487], ["O", 0.0488, 0.8745, 0.6905], ["B", 0.9873, 0.957, 0.4308], ["O", 0.6196, 0.973, 0.6315], ["B", 0.5761, 0.6308, 0.8536], ["O", 0.9128, 0.8154, 0.2678], ["O", 0.7729, 0.1187, 0.3412], ["B", 0.5063, 0.1594, 0.8333], ["O", 0.1885, 0.7766, 0.4296], ["O", 0.9961, 0.3192, 0.4424], ["Ga", 0.0037, 0.7009, 0.4364], ["O", 0.2227, 0.7808, 0.8523], ["O", 0.1438, 0.6216, 0.312], ["B", 0.6647, 0.6662, 0.6601], ["O", 0.6853, 0.3453, 0.7215], ["O", 0.8397, 0.4091, 0.2266], ["O", 0.6198, 0.8498, 0.5335], ["Ga", 0.7721, 0.9672, 0.3689], ["B", 0.7658, 0.2885, 0.7054], ["O", 0.4207, 0.6307, 0.7203], ["Ga", 0.3665, 0.2003, 0.3197], ["O", 0.1889, 0.1063, 0.3574], ["O", 0.2483, 0.5457, 0.3738], ["O", 0.6979, 0.7012, 0.8809], ["Ga", 0.5449, 0.2234, 0.4234], ["Ga", 0.5284, 0.8113, 0.59], ["B", 0.8547, 0.9499, 0.8024], ["B", 0.5047, 0.4799, 0.5232], ["O", 0.7398, 0.8326, 0.3198], ["B", 0.5732, 0.1933, 0.2597], ["O", 0.9673, 0.0182, 0.3147], ["Ga", 0.0089, 0.5367, 0.7337], ["B", 0.7391, 0.5432, 0.612], ["O", 0.9178, 0.5485, 0.3953], ["O", 0.5498, 0.1735, 0.7824], ["O", 0.8687, 0.0552, 0.7707], ["O", 0.1649, 0.5278, 0.4921], ["Ga", 0.2717, 0.4209, 0.5015], ["O", 0.4483, 0.2704, 0.3798], ["B", 0.5544, 0.9584, 0.4206], ["O", 0.1498, 0.6627, 0.689], ["O", 0.1665, 0.8398, 0.7738], ["O", 0.56, 0.9207, 0.2734], ["O", 0.6474, 0.1426, 0.2357], ["O", 0.6105, 0.8842, 0.4042], ["O", 0.2583, 0.342, 0.4382], ["Ga", 0.1858, 0.6445, 0.5465], ["O", 0.9052, 0.3587, 0.7055], ["Ga", 0.6896, 0.8963, 0.6824], ["B", 0.1275, 0.4483, 0.8167], ["O", 0.2439, 0.4511, 0.6725], ["O", 0.4321, 0.9069, 0.4456], ["H", 0.9311, 0.493, 0.2261], ["H", 0.8399, 0.0908, 0.2108], ["H", 0.3801, 0.3728, 0.2649], ["H", 0.6031, 0.5931, 0.2539], ["H", 0.9855, 0.9711, 0.9041], ["H", 0.1275, 0.759, 0.8584], ["H", 0.4636, 0.0396, 0.8912], ["H", 0.1901, 0.5834, 0.8693]]}, "definitions": "The barrier for holes is the channel's valence edge less the insulator's, and that for electrons is the insulator's conduction edge less the channel's. By our own rule, the glass's valence edge passes over one filled level for every 20 anions, which in oxides usually puts it 0.2 to 0.7 eV under the highest, and with nitrogen can put it further. Its conduction edge passes over up to as many empty levels that are spread over fewer than ten atoms.", "run_times": ["r²SCAN and HSE06 on the channel in our DFT code, 2 runs (3 to 12 atoms): 8 to 30 s each on 16 vCPUs (AMD EPYC, Intel Xeon).", "melt, quench and vibrations of the glass with PET-MAD, 6 runs (125 atoms): 2,158 to 3,386 s each on 4 vCPUs (AMD EPYC).", "r²SCAN relaxation of the glass in our DFT code, 6 runs (125 atoms): 205 to 811 s each on 16 vCPUs (AMD EPYC, Intel Xeon).", "levels of the glass in our DFT code, once with HSE06 and twice with dielectric-dependent PBE0, 6 runs (125 atoms): 286 to 542 s each on 16 vCPUs (AMD EPYC).", "melt and quench of the film with PET-MAD, 16 runs (157 atoms): 2,192 to 3,874 s each on 4 vCPUs (AMD EPYC).", "relaxation of the sheet on the film with PET-MAD and D3, 16 runs (193 atoms): 557 to 1,065 s each on 4 vCPUs (AMD EPYC).", "r²SCAN+rVV10 relaxation of the stack in our DFT code, 16 runs (193 atoms): 68 to 177 s each on 16 vCPUs (AMD EPYC, Intel Xeon)."]}